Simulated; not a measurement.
{"formula": "Nb4RuPt3", "space_group": "Pmmm", "property": "Mössbauer parameters", "of": {"nucleus": "99Ru"}, "method": {"name": "r²SCAN", "program": "dft", "known_error": "In our tests its isomer shifts missed 11 measured ones by 0.06 mm/s on average, of a range of 1.9."}, "notes": ["The parameters are for atoms at rest. Velocities are for the γ ray of 89.4 keV. The coupling is eQVzz, for the excited level's tabulated quadrupole moment Q of +231 mb (Stone, IAEA, INDC(NDS)-0833, 2021).", "The isomer shift is against Ru metal, from the density at the nucleus by a straight line that is fitted to the measured shifts of 11 sites. Four of those are complex ions, which we calculated in salts of our own choice. We haven't compared this nucleus's calculated couplings with measured ones.", "Spin–orbit coupling is left out, which can move the gradients at and beside Pt. In our tests it moved some heavy elements' by next to nothing, and Bi's in Bi₂Se₃ by over half."], "caution": "Some of these results are doubtful; see the notes after them.", "structure": {"cell": {"a": 4.012, "b": 4.001, "c": 7.988}, "sites": [["Nb", "1a", 0, 0, 0], ["Nb", "1c", 0, 0, 0.5], ["Nb", "2s", 0.5, 0, 0.2445], ["Ru", "1f", 0.5, 0.5, 0], ["Pt", "1h", 0.5, 0.5, 0.5], ["Pt", "2r", 0, 0.5, 0.2524]], "relaxed_in": "r²SCAN", "starting_structure": "a calculated one from the Alexandria database"}, "values": {"sites": {"Ru": {"isomer_shift_mm_per_s": -0.1, "quadrupole_coupling_mm_per_s": 0.07, "Vzz_1e21_V_per_m2": 0.84, "asymmetry": 0.54, "Vzz_axis": "along c"}}}, "ground_state": {"method": "r²SCAN", "program": "dft", "energy_above_hull_meV_per_atom": 13, "magnetic_order": "none"}, "notes_on_the_results": {"notes": ["At Ru, a coarser mesh of k-points changes the quadrupole coupling by 0.01 mm/s.", "By Löwdin's projections, Ru's d orbitals hold 7.34 electrons, and dxy + dx²−y² − (dxz + dyz)/2 − dz² is +0.04, with z along the axis of Vzz. These counts move charge from anions to cations, so they compare only between sites with like neighbours, and to about 0.03 electron. A positive imbalance makes Vzz more positive, but uneven p orbitals, which aren't counted, often outweigh it."]}, "run_times": {"this_property": ["r²SCAN single point with electric field gradients, 2 runs (8 atoms): 13 s (1,452 k-points) and 24 s (3,072 k-points) on 16 vCPUs (AMD EPYC).", "r²SCAN single point (8 atoms, 648 k-points): 31 s on 4 vCPUs (AMD EPYC).", "Together these used 12 vCPU-minutes."]}}